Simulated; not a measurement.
{"formula": "La2Ru3IrGe4", "space_group": "P-4m2", "property": "Mössbauer parameters", "of": {"nucleus": "99Ru"}, "method": {"name": "r²SCAN", "program": "dft", "known_error": "In our tests its isomer shifts missed 11 measured ones by 0.06 mm/s on average, of a range of 1.9."}, "notes": ["The parameters are for atoms at rest. Velocities are for the γ ray of 89.4 keV. The coupling is eQVzz, for the excited level's tabulated quadrupole moment Q of +231 mb (Stone, IAEA, INDC(NDS)-0833, 2021). A site's number counts its element's sites in the structure's order.", "The isomer shift is against Ru metal, from the density at the nucleus by a straight line that is fitted to the measured shifts of 11 sites. Four of those are complex ions, which we calculated in salts of our own choice. We haven't compared this nucleus's calculated couplings with measured ones.", "Spin–orbit coupling is left out, which can move the gradients at and beside Ir. In our tests it moved some heavy elements' by next to nothing, and Bi's in Bi₂Se₃ by over half."], "values": {"sites": {"Ru1": {"isomer_shift_mm_per_s": -0.45, "quadrupole_coupling_mm_per_s": 0.36, "Vzz_1e21_V_per_m2": 4.61, "asymmetry": 0, "Vzz_axis": "along c"}, "Ru2": {"isomer_shift_mm_per_s": -0.45, "quadrupole_coupling_mm_per_s": 0.35, "Vzz_1e21_V_per_m2": 4.58, "asymmetry": 0, "Vzz_axis": "along c"}, "Ru3": {"isomer_shift_mm_per_s": -0.51, "quadrupole_coupling_mm_per_s": -0.11, "Vzz_1e21_V_per_m2": -1.4, "asymmetry": 0, "Vzz_axis": "along c"}}, "mean_isomer_shift_mm_per_s": -0.47}, "structure": {"cell": {"a": 4.281, "c": 10.26}, "sites": [["La", "2g", 0, 0.5, 0.2465], ["Ru", "1a", 0, 0, 0], ["Ru", "1b", 0.5, 0.5, 0], ["Ru", "1c", 0.5, 0.5, 0.5], ["Ir", "1d", 0, 0, 0.5], ["Ge", "2g", 0, 0.5, 0.6179], ["Ge", "2g", 0, 0.5, 0.8873]], "relaxed_in": "r²SCAN", "starting_structure": "a guess, made by putting other elements into another crystal's structure, and relaxing or resizing it with learned potentials"}, "ground_state": {"method": "r²SCAN", "program": "dft", "energy_above_hull_meV_per_atom": 0, "magnetic_order": "none"}, "notes_on_the_results": {"notes": ["By Löwdin's projections, Ru1's d orbitals hold 7.50 electrons, and dxy + dx²−y² − (dxz + dyz)/2 − dz² is −0.18, with z along the axis of Vzz; Ru2's d orbitals hold 7.50 electrons, and dxy + dx²−y² − (dxz + dyz)/2 − dz² is −0.18, with z along the axis of Vzz; Ru3's d orbitals hold 7.49 electrons, and dxy + dx²−y² − (dxz + dyz)/2 − dz² is −0.25, with z along the axis of Vzz. These counts move charge from anions to cations, so they compare only between sites with like neighbours, and to about 0.03 electron. A positive imbalance makes Vzz more positive, but uneven p orbitals, which aren't counted, often outweigh it."]}, "run_times": {"this_property": ["r²SCAN single point with electric field gradients (10 atoms, 2,250 k-points): 41 s on 16 vCPUs (AMD EPYC).", "r²SCAN single point with electric field gradients (10 atoms, 968 k-points): 47 s on 4 vCPUs (AMD EPYC).", "r²SCAN single point (10 atoms, 486 k-points): 63 s on 4 vCPUs (AMD EPYC).", "Together these used 18 vCPU-minutes."]}}